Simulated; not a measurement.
{"formula": "RbAg3SeS", "space_group": "C2/m", "property": "spin–orbit splittings at the band edges", "method": {"name": "r²SCAN with spin–orbit coupling", "program": "dft", "known_error": "In our tests on 11 semiconductors with no atom heavier than tellurium, r²SCAN's split-off energies were typically 5% under the measured ones (in Carrier and Wei, arXiv:cond-mat/0403409), while its gaps are usually too narrow, and its spin splittings have had only one test against measurement (Sakano et al., arXiv:1205.3005)."}, "notes": ["The bands, and so the gap, were made self-consistent with spin–orbit coupling, with no atom moved.", "The crystal has an inversion, which with time reversal keeps every level twofold, so no band's spins are split.", "The remaining notes are on the crystal's structure and ground state.", "r²SCAN puts Cu's and Ag's filled d levels too high, so such a compound's gap is typically 0.6 to 1.1 eV too narrow, and can close."], "values": {"r²SCAN_gap_without_the_coupling_eV": 0.43, "r²SCAN_gap_with_the_coupling_eV": 0.42, "valence_top_at": "Γ", "conduction_bottom_at": "Γ", "valence_spin_splitting_meV": 0, "valence_spin_splitting_coefficient_α_eV_Å": 0, "conduction_spin_splitting_meV": 0, "conduction_spin_splitting_coefficient_α_eV_Å": 0}, "structure": {"cell": {"a": 16.489, "b": 4.31, "c": 8.896, "beta": 113.82}, "sites": [["Rb", "4i", 0.128, 0, 0.0443], ["Ag", "4i", 0.0558, 0, 0.4004], ["Ag", "4i", 0.3132, 0, 0.5614], ["Ag", "4i", 0.4102, 0, 0.3493], ["Se", "4i", 0.1998, 0, 0.7014], ["S", "4i", 0.4783, 0, 0.7748]], "relaxed_in": "r²SCAN", "starting_structure": "a calculated one, made by putting other elements into a structure from the Materials Project or the Crystallography Open Database and relaxing it with the learned potential PET-OMat"}, "ground_state": {"method": "r²SCAN", "program": "dft", "energy_above_hull_meV_per_atom": 0, "magnetic_order": "none"}, "notes_on_the_results": {"notes": ["Without the coupling, neither edge is a threefold level that lies clear of the other bands, so no split-off energy is given."]}, "run_times": {"this_property": ["r²SCAN+SOC single point with band energies (12 atoms, 60 k-points, with a search for the band edges over many further k-points): 23 s on 16 vCPUs (Intel Xeon)."]}}